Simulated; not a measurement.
{"step": "Ni(CH3C(CH2)CH3)* → Ni* + CH3C(CH2)CH3*", "face": "NiAl(100)", "about": "Part of a network of reactions for the thermal atomic layer deposition of NiAl on itself. The slab was cut from the crystal at rev-vdW-DF2's lattice (a = 2.881 Å), and is 8.6 Å thick, with its lowest 57% of atoms held and Al outermost. In rev-vdW-DF2 its surface energy is 26% above that of the lowest face that was tried, (110), at chemical potentials midway between those of the film's equilibria with its two neighbouring solids. In rev-vdW-DF2's tests of this slab with Cl, CO and an adatom, a finer k-mesh than the energies' moved an energy of adsorption by up to 0.02 eV (1.4%), a wider cell (where the site was the same) by 0.007 eV (0.4%), and more held layers by 0.03 eV (1.9%), where the percentages are of those energies' mean size.", "method": "Plane-wave PAW DFT in our DFT code. rev-vdW-DF2 made the structures and vibrations, from starts that learned potentials proposed, and r²SCAN+rVV10, optB88-vdW and RPBE are single points on those structures. optB88-vdW is close kin to rev-vdW-DF2, so their agreement shows little, and RPBE has no dispersion, so it binds large fragments too weakly. A star marks what is adsorbed. Each fragment is alone in its cell on a clean face, where a film that grows is crowded and rough. Energies are electronic, with no zero-point energy unless they say so. The slab is Al48Ni36, with its lowest 48 atoms held, in a cell of 1.00 nm² by 25 Å, with a dipole correction. Its k-mesh is 2×2 shifted for structures and 3×3 shifted for energies, which are extrapolated from a Gaussian smearing of 0.2 eV. Each energy had a search for lower electronic states. rev-vdW-DF2's also tested for a magnet, and the other methods have spin only where it found one. Wavenumbers are with the slab held still, so by the reduced mass the stretch of a bond to one of its atoms is too low, by up to about half where that atom is much the lighter. Reactants and products are each at their lowest found, and apart, from runs that aren't among those timed here. Atoms count as bonded within 1.22 times the sum of their covalent radii plus 0.1 Å, and hollows of different stacking aren't told apart.", "search": "The learned potential PET-MAD began 32 scans, and refined the lowest, which it also tried at 24 other places. Another learned potential climbed from 32 copies of the lowest tops. DFT tried 3 of the lowest paths, and a lower one may exist. Moves between sites and conformers are taken to be faster than the step. One calculator jumped between all these structures, which is the likely cause of any warning on its trajectory's energy.", "known_errors": ["Against 15 barriers of small molecules on Ru, Rh, Ir and NiAl, derived from measurements (three are those of functionals that match molecular beams, one of them RPBE), the mean absolute error was 0.41 eV (46% of the mean size) in rev-vdW-DF2, 0.50 (55%) in r²SCAN+rVV10, 0.35 (39%) in optB88-vdW and 0.16 (18%) in RPBE. On average rev-vdW-DF2 put the 7 from the gas 0.56 eV (77%) too low, the 5 splittings on the surface 0.29 eV (31%) too low and the 3 recombinations 0.28 eV (22%) too high. In rev-vdW-DF2, 29 differences between them of over 0.2 eV (0.87 on average) were 58% off, and 86% had the right sign. So rev-vdW-DF2 missed our pass mark (0.2 eV and 25%, with differences under 50% off and 85% right in sign). RPBE met it. Trends between faces are barely tested. No measured case had a halogen, a precursor or a large ligand, or was on Mo or a silicide.", "In all 26 whole reactions that were checked against tabulated enthalpies (of metal halides, carbonyls and RuO₄), all four methods put the way from the gaseous precursor to the film too far uphill, by a mean 1.6 to 1.9 eV a molecule (47% to 57% of the mean size). Their spread doesn't show this error, and how it's shared among the steps is unknown.", "A random 162 steps were searched again on PET-MAD alone, about three times as hard and from another seed. In rev-vdW-DF2 its top was over 0.1 eV lower (about 14% of a typical barrier) in 24, and that much higher in 11. Only 10 of the lower ones were converged saddles that lead to the products, and those were at most 0.5 eV lower.", "As a test of the program alone, VASP made r²SCAN+rVV10 single points on the same structures for 1099 steps of smaller fragments without spin. Its barriers differed from our DFT code's by a mean 0.004 eV (0.6% of their mean size), and by at most 0.03."], "outcome": "The top is a saddle that was converged on DFT's forces, with a negative curvature along its mode. DFT relaxations from its two sides gave the structures before and after it. Those could stop at 0.05 eV/Å, so either may be a shelf and no true minimum.", "top_above_the_reactants_eV": {"rev-vdW-DF2": 0.8, "r²SCAN+rVV10": 0.94, "optB88-vdW": 0.75, "RPBE": 1.04, "range": "0.29 eV, 33% of their mean size (0.19 eV without RPBE)"}, "reaction_energy_eV": {"rev-vdW-DF2": -0.01, "r²SCAN+rVV10": 0.21, "optB88-vdW": -0.12, "RPBE": 0.07, "range": "0.33 eV, 322% of their mean size (0.33 eV without RPBE)", "signs": "differ"}, "rates": {"about": "By transition-state theory, at kT/h over the highest in free energy of the top and the two sides, with no tunnelling, diffusion or count of equivalent paths. Where two fragments meet, a constant is per site, and is to be multiplied by both coverages. The adsorbate's atoms vibrate harmonically on a rigid slab, with imaginary modes and those under 50 cm⁻¹ raised to that, which understates the entropy of what is loosely bound.", "°C": [200, 300, 400], "forward": {"rev-vdW-DF2_zero_point_change_to_the_top_eV": -0.09, "rev-vdW-DF2_prefactor_over_the_top_at_300_°C_per_s": "1.5e+12", "log10_rate_constant_per_s": {"rev-vdW-DF2": [4.6, 6.0, 6.9], "r²SCAN+rVV10": [3.1, 4.7, 5.9], "optB88-vdW": [5.2, 6.4, 7.3], "RPBE": [2.1, 3.9, 5.2], "range": [3.1, 2.5, 2.1], "range_without_RPBE": [2.1, 1.7, 1.4]}}, "backward": {"rev-vdW-DF2_zero_point_change_to_the_top_eV": -0.06, "rev-vdW-DF2_prefactor_over_the_top_at_300_°C_per_s": "3.2e+12", "log10_rate_constant_per_s": {"rev-vdW-DF2": [4.4, 5.8, 6.9], "r²SCAN+rVV10": [5.2, 6.5, 7.4], "optB88-vdW": [3.8, 5.4, 6.4], "RPBE": [2.7, 4.5, 5.7], "range": [2.5, 2.0, 1.7], "range_without_RPBE": [1.4, 1.1, 1.0]}}}, "in_rev-vdW-DF2": {"apart": {"Ni(CH3C(CH2)CH3)*": "Ni to 4 Al and 1 Ni; C to 1 Al", "Ni*": "Ni to 4 Al", "CH3C(CH2)CH3*": "C to 1 Al (×2)"}, "along_the_path": {"before": {"eV_against_the_top_on_the_structures_mesh": -0.67, "parting_Ni1–C2_Å": 2.23, "bonded": "Ni to 4 Al and 1 Ni; C to 1 Al (×2)"}, "top": {"eV_against_the_top_on_the_structures_mesh": 0.0, "parting_Ni1–C2_Å": 3.48, "bonded": "Ni to 4 Al; C to 2 Al; C to 1 Al"}, "after": {"eV_against_the_top_on_the_structures_mesh": -0.06, "parting_Ni1–C2_Å": 3.8, "bonded": "Ni to 4 Al; C to 1 Al (×2)"}}, "at_the_top": {"bonds_to_the_slab_Å": {"Ni1–Al(s)": [2.34, 2.36, 2.37, 2.42], "C2–Al(s)": [2.24, 2.28], "C5–Al(s)": [2.12]}, "own_bonds_Å": {"C2–C5": 1.56, "C5–C6": 1.53, "C5–C10": 1.54}, "bader_charge_e": -3.14, "bader_charges_e": {"Ni1": -1.65, "C2": -0.84, "C5": -0.52, "C6": 0.01, "C10": 0.01}, "work_function_eV": {"clean": 4.22, "with_it": 3.99}, "largest_move_of_a_slab_atom_Å": 0.25, "wavenumbers_cm-1": "144i 92 124 149 153 163 176 212 221 277 288 332 397 422 524 769 889 923 951 980 1013 1089 1125 1149 1324 1341 1361 1377 1423 1430 1438 2737 2787 2819 2876 2880 2933 2964 2982", "structure_Å": "Ni1 0.00 0.00 1.26; C2 0.17 -3.44 1.77; H3 -0.11 -2.47 2.24; H4 -0.47 -4.13 2.36; C5 1.69 -3.76 2.00; C6 1.82 -5.15 2.63; H7 2.86 -5.46 2.76; H8 1.31 -5.18 3.61; H9 1.32 -5.96 2.04; C10 2.29 -2.74 2.98; H11 1.78 -2.80 3.96; H12 3.36 -2.93 3.14; H13 2.18 -1.71 2.61; Al(s) -2.01 -0.44 0.08; Al(s) -0.35 1.94 0.01; Al(s) 2.00 0.32 0.06; Al(s) 0.35 -2.03 -0.01; Al(s) -0.98 -4.28 0.04; Al(s) 2.71 -3.67 0.15"}}, "run_times": ["a search for a fragment's poses with the learned potential PET-MAD (97 atoms): 607 s on 16 vCPUs (AMD EPYC).", "a search for a step's saddles with the learned potential PET-MAD (97 atoms): 1,966 s on 16 vCPUs (AMD EPYC).", "rev-vdW-DF2 search for a saddle and its ends in our DFT code, with the learned potential PET-MAD choosing the steps, 2 runs (97 atoms): 442 to 1,445 s each on 16 vCPUs (AMD EPYC, Intel Xeon).", "rev-vdW-DF2 relaxation of a slab in our DFT code (84 atoms): 53 s on 16 vCPUs (Intel Xeon).", "rev-vdW-DF2 single point on a slab in our DFT code, with a search for lower electronic states, 3 runs (84 to 97 atoms): 25 to 704 s each on 16 vCPUs (AMD EPYC, Intel Xeon).", "r²SCAN+rVV10 single point on a slab in our DFT code, with a search for lower electronic states, 2 runs (84 to 97 atoms): 133 to 214 s each on 16 vCPUs (AMD EPYC, Intel Xeon).", "optB88-vdW single point on a slab in our DFT code, with a search for lower electronic states, 2 runs (84 to 97 atoms): 37 to 164 s each on 16 vCPUs (AMD EPYC, Intel Xeon).", "RPBE single point on a slab in our DFT code, with a search for lower electronic states, 2 runs (84 to 97 atoms): 58 to 92 s each on 16 vCPUs (Intel Xeon).", "searches for saddles and their ends with a learned potential, and not DFT (97 atoms): 7 s on one shared H100.", "rev-vdW-DF2 force constants of an adsorbate by finite differences in our DFT code, 3 runs (97 atoms): 409 to 1,142 s each on 16 vCPUs (Intel Xeon)."]}